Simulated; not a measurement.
{"formula": "AgScW2O8", "space_group": "P1", "property": "effective masses", "method": {"name": "r²SCAN without spin–orbit coupling or phonons, as the bare bands' conductivity masses, averaged over each edge's carriers at 300 K", "program": "The DFT code and BoltzTraP2 26.3.1", "known_error": "In our tests against HSE06 with spin–orbit coupling, r²SCAN's mean masses were 8% off for the electrons of 12 semiconductors and 13% off for the holes of nine, which were mostly too light."}, "notes": ["A carrier's mass is the harmonic mean over directions.", "The distance to the next band is the least at one k-point, among the states within 0.1 eV of the edge.", "Spin–orbit coupling on its heavy atoms can change the masses markedly.", "Coordinates of k are in the reciprocal axes of the conventional cell.", "The remaining notes are on the crystal's structure and ground state.", "r²SCAN puts Cu's and Ag's filled d levels too high, so such a compound's gap is typically 0.8 to 1.5 eV too narrow, and can close."], "caution": "The crystal's structure or ground state is in some doubt; see the notes after the results.", "values": {"electron_mass_mₑ": 2.9, "electron_masses_by_direction_mₑ": {"at 14° from [111]": 1.6, "at 19° from b": 3.5, "at 16° from [1−1−1]": 9.6}, "electron_density_of_states_mass_mₑ": 4.7, "effective_density_of_conduction_states_at_300_K_per_cm3": 2.5e+20, "conduction_bottom_at": "zone-boundary point k = (0, 0.5, 0)", "distance_to_the_next_conduction_band_eV": 0.3, "hole_mass_mₑ": 2.8, "hole_masses_by_direction_mₑ": {"at 13° from [111]": 1.4, "at 14° from [01−1]": 4.5, "at 12° from a": 6.7}, "hole_density_of_states_mass_mₑ": 3.6, "effective_density_of_valence_states_at_300_K_per_cm3": 1.7e+20, "valence_top_at": "zone-boundary point k = (0.5, 0, 0)", "distance_to_the_next_valence_band_eV": 0.76}, "structure": {"cell": {"a": 4.974, "b": 6.097, "c": 6.196, "alpha": 117.65, "beta": 110.13, "gamma": 90.78}, "sites": [["Ag", "1a", 0, 0, 0], ["Sc", "1a", 0.3956, 0.4516, 0.941], ["W", "1a", 0.2137, 0.7406, 0.4621], ["W", "1a", 0.7061, 0.3804, 0.4571], ["O", "1a", 0.1181, 0.5449, 0.6514], ["O", "1a", 0.1914, 0.0538, 0.6777], ["O", "1a", 0.2454, 0.7603, 0.1914], ["O", "1a", 0.3244, 0.364, 0.2211], ["O", "1a", 0.5919, 0.7532, 0.6493], ["O", "1a", 0.6489, 0.3559, 0.7162], ["O", "1a", 0.7247, 0.0742, 0.2506], ["O", "1a", 0.8055, 0.5533, 0.2579]], "relaxed_in": "r²SCAN", "starting_structure": "a calculated one from the Alexandria database"}, "ground_state": {"method": "r²SCAN", "program": "dft", "energy_above_hull_meV_per_atom": 50, "magnetic_order": "none"}, "notes_on_the_results": {"notes": ["The remaining notes are on the crystal's structure and ground state.", "The crystal lies 50 meV per atom above another structure of this formula, one built by analogy with a form of LiScW₂O₈, in space group C2/c."]}, "run_times": {"this_property": ["r²SCAN single point with band energies, 4 runs (12 atoms, 64 k-points): from 18 s (bands at 304 k-points) to 22 s (bands at 320 k-points) on 16 vCPUs (AMD EPYC), summing to 81 s.", "r²SCAN single point with band energies, 2 runs (12 atoms, 64 k-points): 12 s (bands at 1 k-point) and 15 s (bands at 14 k-points) on 4 vCPUs (AMD EPYC).", "BoltzTraP2, band interpolation and Boltzmann transport (12 atoms, 3 bands, 475 irreducible k-points): 14 s on 4 vCPUs (AMD EPYC).", "Together these used 24 vCPU-minutes."]}}